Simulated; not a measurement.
{"formula": "ZrTiPt", "space_group": "Imma", "property": "orbital make-up of the electronic states", "method": {"name": "r²SCAN, with Löwdin's projections of the states", "program": "our DFT code", "known_error": "In our tests on 61 crystals, our DFT code and VASP agreed within 0.05 eV on a centre and 1 point on a share nine times in ten, but another choice of orbitals often changes a share by 10 to 60% of itself, and typically moves a centre by 0.1 eV, or by 0.3 for an early metal's d and 0.7 for a metal's p."}, "notes": ["Our DFT code projects the states on free atoms' orbitals, made orthogonal by Löwdin's method, and our own script averages over energy, so counts and shares are approximate.", "A shell's centre is the mean energy of the middle 80% of its filled states, over all its element's atoms, and its marks are the means around their 10% and 90% points. Its count includes its share of the bonds, so a formally empty shell has one too.", "Energies are from the Fermi level, and states are counted down to −12 eV, or −17 for Zr 4d and Ti 3d. A shell may have gaps between its marks, so its centre is a mean and needn't be a level. Weight in a distant band can pull a mark far out, and the centre too.", "Densities of states are of both spins, and are converged to about 5%, except beside narrow peaks and in dips. Those at the Fermi level are averaged over about 0.1 eV, so beside a steep edge they take in its tail.", "The rest of the states lies in shells that aren't named, such as most elements' outer s, or in no orbital, as between the atoms. Most metals' empty p shells aren't projected on, so their neighbours' counts and shares take in part of that weight.", "These states are calculated without spin–orbit coupling, which would split Pt 5d."], "caution": "The crystal's structure or ground state is in some doubt; see the notes after the results.", "values": {"filled_shells": {"Zr 4d": {"electrons_per_atom": 3.1, "centre_eV": -1.83, "lower_mark_eV": -4.9, "upper_mark_eV": -0.3}, "Ti 3d": {"electrons_per_atom": 2.9, "centre_eV": -1.78, "lower_mark_eV": -4.9, "upper_mark_eV": -0.3}, "Pt 5d": {"electrons_per_atom": 8.8, "centre_eV": -4.37, "lower_mark_eV": -5.6, "upper_mark_eV": -2.6}}, "states_at_the_fermi_level_per_eV_per_atom": 0.68, "mean_states_per_eV_per_atom_in_ranges_from_the_fermi_level": {"−1.5 to 0 eV": 0.96, "−0.3 to 0 eV": 0.77, "0 to 0.3 eV": 0.76, "0 to 1.5 eV": 1.1}, "shares_at_the_fermi_level_percent": {"Zr 4d": 41, "Ti 3d": 36, "Pt 5d": 9, "the rest": 14}, "states_at_the_fermi_level_per_eV_per_atom_of_its_element": {"Zr 4d": 0.84, "Ti 3d": 0.72, "Pt 5d": 0.19}}, "structure": {"cell": {"a": 5.319, "b": 5.444, "c": 7.404}, "sites": [["Zr", "4e", 0, 0.25, 0.6258], ["Ti", "4c", 0.25, 0.25, 0.25], ["Pt", "4a", 0, 0, 0]], "relaxed_in": "r²SCAN", "starting_structure": "a calculated one from the Alexandria database"}, "ground_state": {"method": "r²SCAN", "program": "our DFT code", "energy_above_hull_meV_per_atom": 30, "magnetic_order": "antiferromagnetic", "kind_of_order_is_decided_in_this_method": false}, "notes_on_the_results": {"notes": ["Within 1.5 eV of the Fermi level the density of states, per eV and atom and averaged over about 0.1 eV, is highest (1.39) at +0.50 eV. Within 1.5 eV of the Fermi level it is lowest (0.66) at −0.05 eV.", "The remaining notes are on the crystal's structure and ground state.", "The magnetic order is undecided, since the lowest states are too close to rank with confidence. DFT often gives a metal weak moments that the real one lacks, so this one's may not be real."]}, "run_times": {"this_property": ["Our DFT code, r²SCAN single point with density of states (12 atoms, 245 k-points, 1,404-point k-mesh for the density of states, spin-polarised): 46 s on 16 vCPUs (AMD EPYC)."]}}